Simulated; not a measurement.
{"formula": "SrCa3IrO6", "space_group": "C2", "property": "refractive index and optical absorption", "method": {"name": "r²SCAN by independent particles, moved to HSE06's gap, without excitons, local fields, phonons or spin–orbit coupling", "program": "dft", "known_error": "We have no test on magnets, and in our tests on 54 other crystals with direct gaps over 1.2 eV, it missed the refractive index measured below the gap by 3% on average."}, "notes": ["Spin–orbit coupling, which is left out, may change the gap and this spectrum.", "The onsets share the error of HSE06's gap. In our one test on a magnet of a 4d or 5d metal HSE06's gap was about 2 eV wider than the measured one, and in 44 magnetic insulators of 3d metals it missed by 0.7 eV on average.", "The remaining notes are on the crystal's structure and ground state.", "The magnetic orders were compared without spin–orbit coupling, which is strong on Ir, and can change which is lowest.", "r²SCAN can choose the wrong magnetic order, or give one to a crystal that really has none."], "caution": "Some of these results are doubtful; see the notes after them.", "values": {"refractive_index_at_long_wavelengths": 2.2, "electronic_permittivity": 4.86, "refractive_index_at_589_nm": 1.84, "refractive_index_at_589_nm_by_polarisation": {"along b": 1.51, "nearly perpendicular to the ab plane": 1.59, "at 3° from a": 2.32}, "birefringence_at_long_wavelengths": 0.084, "birefringence_at_589_nm": 0.808, "abbe_number": null, "onset_of_direct_absorption_at_1_per_μm_eV": 1.58, "onset_above_band_gap_eV": 0.02, "onset_of_direct_absorption_at_10_per_μm_eV": 1.67, "direct_absorption_at_589_nm_per_μm": 5.5, "efficiency_of_an_ideal_solar_cell_0.5_μm_thick_by_direct_absorption_percent": 24.8}, "structure": {"cell": {"a": 9.153, "b": 9.657, "c": 6.613, "beta": 90.58}, "sites": [["Sr", "4c", 0.1855, 0, 0.1335], ["Ca", "2a", 0, 0.3285, 0], ["Ca", "2a", 0, 0.6819, 0], ["Ca", "2b", 0, 0.1802, 0.5], ["Ca", "2b", 0, 0.5343, 0.5], ["Ca", "4c", 0.1826, 0.8577, 0.6359], ["Ir", "4c", 0.2469, 0.6812, 0.2536], ["O", "4c", 0.0639, 0.79, 0.3059], ["O", "4c", 0.0719, 0.0693, 0.7936], ["O", "4c", 0.1236, 0.5092, 0.1778], ["O", "4c", 0.1289, 0.3501, 0.6674], ["O", "4c", 0.2429, 0.751, 0.9609], ["O", "4c", 0.2484, 0.1201, 0.4559]], "relaxed_in": "r²SCAN", "starting_structure": "a calculated one from the Materials Project"}, "ground_state": {"method": "r²SCAN", "program": "dft", "energy_above_hull_meV_per_atom": 31, "magnetic_order": "antiferromagnetic", "kind_of_order_is_decided_in_this_method": false}, "notes_on_the_results": {"notes": ["Every transition is moved up by 1.27 eV, which makes the least direct gap 1.58 eV, as in HSE06. That is also its band gap, to within 0.02 eV.", "The transition across r²SCAN's least direct gap is forbidden or nearly so: its Kane energy 2|p|²/m is under 0.01 eV. No transition at that point up to 3.0 eV higher has a mean Kane energy of 1 eV. But absorption is strong just above that gap, so the transition across the least direct gap doesn't describe the edge.", "Some polarisation reaches 1 per μm at 1.58 eV, and at 1.69 eV all of them do, a spread of 0.11 eV. The first polarisation lies along b and the last nearly perpendicular to the bc plane, 90° apart.", "Up to 9 eV, the mean ε₂, smoothed, has 7 peaks, of which the lowest in energy and the most prominent are 3.5 at 1.8 eV, 2.0 at 2.5 eV, 5.1 at 7.2 eV and 6.8 at 8.7 eV.", "Light of 589 nm lies above the direct gap, so the index there is the real part of a complex one, which we haven't tested and which can change fast with the wavelength. The mean index doesn't rise from 656 nm to 486, where it is 1.78 and 1.34, so it has no Abbe number.", "Sunlight (AM1.5G) offers 26.7 mA/cm² above the band gap of 1.57 eV, of which a film 500 nm thick on a mirror, with no reflection at its front, absorbs 21.3. With only the radiative loss of a perfect absorber with that gap, a film's efficiency would be 24.8%. That is as uncertain as the absorption near the edge.", "The shift exceeds the gap that it corrects, so the strength of the absorption near the edge is uncertain. Where that absorption is strong, the index is uncertain too, even at long wavelengths. In a magnet one shift for all transitions is crude, and those within an ion's own shell, which colour many such crystals, are missing. If p, d or f levels of Ir form a band edge, spin–orbit coupling mixes them, which can brighten a weak or forbidden transition, though not one that parity forbids, and can shrink the spread between polarisations.", "HSE06 can hold up moments and open a false gap in a compound of a 4d or 5d metal that is really a metal, as many ruthenates and molybdates are.", "The remaining notes are on the crystal's structure and ground state.", "The ground state's band edges weren't searched for again with spin–orbit coupling, so its gap with that may be too wide.", "Without a U, the gap in r²SCAN of a compound with moments on an open d shell can be several times too narrow."]}, "run_times": {"this_property": ["HSE06 single point with band energies (44 atoms, 16 k-points, bands at 5 k-points, spin-polarised): 3.0 min on 32 vCPUs (AMD EPYC).", "r²SCAN single point with independent-particle optics, 2 runs (44 atoms, 180 k-points, spin-polarised): 6.3 min (1 k-point for the optics, 150 empty bands) and 3.0 h (227 empty bands) on 16 vCPUs (AMD EPYC).", "Together these used 51 vCPU-hours."]}}